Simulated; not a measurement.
{"formula": "HfZrCuZn", "space_group": "P4mm", "property": "electric field gradients and quadrupole couplings", "method": {"name": "r²SCAN", "program": "dft", "known_error": "In our tests on 74 crystals, none a known magnet or with a U, 83 quadrupole couplings lay typically 10% from the measured ones, but small ones can be far off, and in four salts with nearly degenerate d orbitals Fe's Mössbauer splittings were mostly 1.6 to 3 times too large."}, "notes": ["The gradients are for atoms at rest. Vzz is the tensor's principal value of largest size. A coupling is the size of eQVzz/h, for the isotope's tabulated quadrupole moment Q (Stone, IAEA, INDC(NDS)-0833, 2021).", "Spin–orbit coupling is left out, which can move the gradients at and beside Hf. In our tests it moved some heavy elements' by next to nothing, and Bi's in Bi₂Se₃ by over half."], "caution": "Some of these results are doubtful; see the notes after them.", "values": {"sites": {"Hf": {"Vzz_1e21_V_per_m2": 4.55, "asymmetry": 0.14, "isotope": "177Hf", "quadrupole_coupling_size_MHz": 371, "highest_NQR_line_MHz": 79.3}, "Zr": {"Vzz_1e21_V_per_m2": -1.51, "asymmetry": 0.39, "isotope": "91Zr", "quadrupole_coupling_size_MHz": 6.44, "highest_NQR_line_MHz": 1.88}, "Cu": {"Vzz_1e21_V_per_m2": -1.08, "asymmetry": 0.01, "Vzz_axis": "along c", "isotope": "63Cu", "quadrupole_coupling_size_MHz": 5.75, "highest_NQR_line_MHz": 2.87}, "Zn": {"Vzz_1e21_V_per_m2": -1.1, "asymmetry": 0.04, "isotope": "67Zn", "quadrupole_coupling_size_MHz": 3.23, "highest_NQR_line_MHz": 0.969}}}, "structure": {"cell": {"a": 3.249, "c": 6.662}, "sites": [["Hf", "1a", 0, 0, 0], ["Zr", "1a", 0, 0, 0.4866], ["Cu", "1b", 0.5, 0.5, 0.223], ["Zn", "1b", 0.5, 0.5, 0.7498]], "relaxed_in": "r²SCAN", "starting_structure": "a calculated one from the Alexandria database"}, "ground_state": {"method": "r²SCAN", "program": "dft", "energy_above_hull_meV_per_atom": 70, "magnetic_order": "ferromagnetic"}, "notes_on_the_results": {"notes": ["Among the atoms of Cu, Vzz lies along 2 different directions.", "By Löwdin's projections, Cu's d orbitals hold 9.64 electrons, and dxy + dx²−y² − (dxz + dyz)/2 − dz² is −0.01, with z along the axis of Vzz. These counts move charge from anions to cations, so they compare only between sites with like neighbours, and to about 0.03 electron. A positive imbalance makes Vzz more positive, but uneven p orbitals, which aren't counted, often outweigh it.", "At Hf, Zr and Zn, a coarser mesh of k-points may change the gradient by up to a quarter, or by 0.04 × 10²¹ V/m² where it is small.", "The gradients are those of the magnetic state, whose order, uneven filling of the orbitals or slight distortion can give a site a gradient or an asymmetry that the structure's symmetry forbids. Where it makes a site's atoms differ, the largest is given. Vzz runs from +3.17 to +4.55 at Hf and from −1.51 to −1.17 at Zr. An NQR line leaves out the hyperfine field of that order, which would split it.", "The remaining notes are on the crystal's structure and ground state.", "DFT often gives a metal weak moments that the real one lacks, so this one's may not be real."]}, "run_times": {"this_property": ["r²SCAN single point with electric field gradients, 2 runs (8 atoms, spin-polarised): 3.8 min (1,274 k-points) and 6.4 min (2,754 k-points) on 16 vCPUs (AMD EPYC).", "r²SCAN single point (8 atoms, 1,536 k-points, spin-polarised): 5.6 min on 16 vCPUs (AMD EPYC).", "Together these used 4.2 vCPU-hours."]}}